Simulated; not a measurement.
{"formula": "Ga4SnO7", "space_group": "Pmn2_1", "property": "orbital make-up of the electronic states", "method": {"name": "r²SCAN, with Löwdin's projections of the states", "program": "our DFT code", "known_error": "In our tests on 61 crystals, our DFT code and VASP agreed within 0.05 eV on a centre and 1 point on a share nine times in ten, but another choice of orbitals often changes a share by 10 to 60% of itself, and typically moves a centre by 0.1 eV, or by 0.3 for an early metal's d and 0.7 for a metal's p."}, "notes": ["Our DFT code projects the states on free atoms' orbitals, made orthogonal by Löwdin's method, and our own script averages over energy, so counts and shares are approximate.", "A shell's centre is the mean energy of the middle 80% of its filled states, over all its element's atoms, and its marks are the means around their 10% and 90% points. Its count includes its share of the bonds, so a formally empty shell has one too.", "What a shell has below the lowest energy that is counted, as in the 2s bands of N, O and F, is left out, so its count can be short.", "Energies are from the valence-band top, and states are counted down to −12 eV, or −17 for Ga 4s and Sn 5s. A shell may have gaps between its marks, so its centre is a mean and needn't be a level. Weight in a distant band can pull a mark far out, and the centre too.", "The shares of the highest filled and the lowest empty state are means over any states that are degenerate with them. Those within 0.3 eV can differ, since a flatter band nearby can outweigh that state.", "The rest of the states lies in shells that aren't named, such as most elements' outer s, or in no orbital, as between the atoms.", "These states are calculated without spin–orbit coupling, which would split Sn 5p.", "The remaining notes are on the crystal's structure and ground state.", "The gap in r²SCAN is typically 20 to 30% too narrow, by our tests."], "values": {"filled_shells": {"Ga 4s": {"electrons_per_atom": 0.5, "centre_eV": -6.22, "lower_mark_eV": -7.9, "upper_mark_eV": -3.8}, "Ga 4p": {"electrons_per_atom": 0.8, "centre_eV": -3.9, "lower_mark_eV": -6.0, "upper_mark_eV": -1.9}, "Sn 5s": {"electrons_per_atom": 1.6, "centre_eV": -3.43, "lower_mark_eV": -7.0, "upper_mark_eV": -0.2}, "Sn 5p": {"electrons_per_atom": 1.0, "centre_eV": -2.47, "lower_mark_eV": -4.9, "upper_mark_eV": -0.2}, "O 2p": {"electrons_per_atom": 5.0, "centre_eV": -3.01, "lower_mark_eV": -6.1, "upper_mark_eV": -1.1}}, "shares_within_0.3_eV_of_the_valence_band_top_percent": {"O 2p": 50, "Sn 5s": 31, "Sn 5p": 13, "Ga 4p": 3, "the rest": 3}, "shares_within_0.3_eV_of_the_conduction_band_bottom_percent": {"Ga 4s": 29, "Sn 5p": 26, "O 2p": 14, "Ga 4p": 11, "Sn 5s": 1, "the rest": 20}, "shares_of_the_highest_filled_state_percent": {"O 2p": 56, "Sn 5s": 27, "Sn 5p": 14, "Ga 4p": 1, "the rest": 2}, "shares_of_the_lowest_empty_state_percent": {"Sn 5p": 30, "Ga 4s": 24, "O 2p": 14, "Ga 4p": 12, "the rest": 20}}, "structure": {"cell": {"a": 12.953, "b": 5.329, "c": 5.065}, "sites": [["Ga", "4b", 0.1195, 0.1704, 0], ["Ga", "4b", 0.2441, 0.681, 0.0185], ["Sn", "2a", 0, 0.6689, 0.3467], ["O", "2a", 0, 0.329, 0.1061], ["O", "4b", 0.1188, 0.8344, 0.0965], ["O", "4b", 0.1425, 0.1784, 0.651], ["O", "4b", 0.2253, 0.3591, 0.1608]], "relaxed_in": "r²SCAN", "starting_structure": "a calculated one from the Alexandria database"}, "ground_state": {"method": "r²SCAN", "program": "our DFT code", "energy_above_hull_meV_per_atom": 95, "magnetic_order": "none"}, "run_times": {"this_property": ["Our DFT code, r²SCAN single point with density of states (24 atoms, 75 k-points, 605-point k-mesh for the density of states): 70 s on 16 vCPUs (AMD EPYC)."]}}